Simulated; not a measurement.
{"formula": "Tl4MnCl6", "space_group": "P4/mnc", "property": "magnetic ground state among collinear orders", "method": {"name": "r²SCAN+U+rVV10 (U = 1.7 eV on Mn)", "program": "dft", "known_error": "On oxides and halides with a U in our tests, it told rightly whether a magnet has a net moment or is an antiferromagnet in 158 of 184, missed measured ordered moments by 0.3 μB on average, and gave an order to 10 of 11 that really have none. Its competing phases and elements may have used any of our builds. Put on one zero, their energies agreed within 0.13 meV per atom in nine of ten, but about one magnetic run in fifty ended in another state."}, "notes": ["The moments are spins alone, and a site's is that within a sphere whose radius is about 0.4 of its atom's shortest bond.", "The values with spin–orbit coupling rest on a further run, with no atom moved and the spins started along c. All the others leave it out.", "In our tests on five chlorides and bromides, the gap in r²SCAN with a U was up to 1.5 eV too narrow.", "With spin–orbit coupling a gap in r²SCAN+U+rVV10 is usually too narrow, so it needn't be nearer the real one than the gap without."], "caution": "Some of these results are doubtful; see the notes after them.", "values": {"magnetic_order": "antiferromagnetic", "kind_of_order_is_decided_in_this_method": false, "net_moment_μB_per_formula_unit": 0.0, "site_moments_μB": {"Mn": [4.47, -4.47]}, "with_spin_orbit": {"sizes_of_spin_moments_μB": {"Mn": 4.47}}, "without_it_on_the_same_k_points": {"sizes_of_spin_moments_μB": {"Mn": 4.47}}, "list_of_orders": [{"order": "the ground state's order (spins opposed in all of the Mn–Mn pairs at 7.35 Å)", "energy_meV_per_magnetic_atom": -0.5}, {"order": "spins opposed in half of the Mn–Mn pairs at 7.35 Å", "energy_meV_per_magnetic_atom": -0.3}, {"order": "parallel spins", "energy_meV_per_magnetic_atom": 0}]}, "structure": {"cell": {"a": 8.259, "c": 8.934}, "sites": [["Tl", "8g", 0.1484, 0.6484, 0.25], ["Mn", "2a", 0, 0, 0], ["Cl", "4e", 0, 0, 0.2789], ["Cl", "8h", 0.1328, 0.2871, 0]], "relaxed_in": "r²SCAN+U+rVV10 (U = 1.7 eV on Mn)", "starting_structure": "a calculated one from the Alexandria database"}, "ground_state": {"method": "r²SCAN+U+rVV10", "program": "dft", "energy_above_hull_meV_per_atom": 9}, "notes_on_the_results": {"notes": ["By their coarse meshes of k-points, the list's energies can be several meV off.", "The magnetic order is undecided, since the lowest states are too close to rank with confidence. One of them has a net moment of 5.0 μB per formula unit, and the values are for another. Spins are opposed in all of the Mn–Mn pairs at 7.35 Å and in none at 8.26 Å. The spins form alternating (001) layers, 4.5 Å apart. With its spins parallel, the net moment is 5.00 μB per formula unit, which counts the spin outside the spheres too. The spins lie 7.4 Å or more apart and hardly couple, so they would be paramagnetic at all but the lowest temperatures.", "This is the lowest state found from three collinear starts. The list's distances and energies, per Mn, are from rougher runs with fewer k-points, on the structure relaxed from parallel spins. With the full k-points, and relaxed only where that promised a gain, this state lies 0.5 meV per Mn below parallel spins. Relaxing this order promised next to no gain, so its structure is the one to which the parallel start relaxed. The gap depends on the order: in r²SCAN+U+rVV10 and on the same k-points, another state, with a net moment of 5.0 μB per formula unit, has a gap that is 0.05 eV narrower."]}}